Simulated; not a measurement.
{"formula": "SrIn2Ge", "space_group": "P2_1/m", "property": "relaxed structure and formation energy", "method": {"name": "r²SCAN", "program": "dft", "known_error": "On alloys and other crystals with few anions or none in our tests, it missed measured formation enthalpies by 0.05 eV per atom and volumes by 1.5% on average. Its competing phases and elements may have used any of our builds. Put on one zero, their energies agreed within 0.13 meV per atom in nine of ten, but about one magnetic run in fifty ended in another state."}, "notes": ["The hull is built from a list of measured and predicted phases of these elements, in the same method. Most of those were relaxed by a learned potential and then loosely by DFT, which in a few left the potential's cell as it was.", "The states at the Fermi level are averaged over about 0.1 eV.", "A label such as In1 counts that element's sites, in the structure's order.", "The formation energy is relative to fcc Sr (ferromagnetic in r²SCAN, unlike the real metal; the moments lower that metal by about 8 meV per Sr atom), tetragonal In and diamond Ge.", "Our list of phases has no other structure of this formula, so none was compared."], "values": {"formation_energy_eV_per_atom": -0.383, "energy_above_hull_meV_per_atom": 107, "cohesive_energy_eV_per_atom": 3.0, "band_gap_eV": 0.0, "states_at_fermi_level_per_eV_per_atom": 0.27, "unenhanced_sommerfeld_coefficient_mJ_per_K2_per_mol_of_atoms": 0.63, "density_g_per_cm3": 5.73, "volume_Å3_per_atom": 28.25, "magnetic_order": "none", "dimensions_of_bonding": 3, "is_polar": false, "nearest_neighbours_Å": {"In–Ge": 2.72, "Sr–In": 3.37}, "neighbours": {"Sr": "10 In at 3.37 to 3.92 Å and 4 Ge (2 at 3.47 and 2 at 3.88 Å) [1 more Ge at 4.30 Å]", "In1": "1 Ge at 2.72 Å, 2 In at 2.83 Å and 6 Sr at 3.37 to 3.92 Å", "In2": "4 Ge (1 at 2.82, 2 at 2.85 and 1 at 2.89 Å), 4 In (2 at 3.34 and 2 at 3.54 Å) and 4 Sr (1 at 3.59, 2 at 3.69 and 1 at 3.87 Å)", "Ge": "5 In at 2.72 to 2.89 Å and 4 Sr (2 at 3.47 and 2 at 3.88 Å) [1 more Sr at 4.30 Å]"}, "lowest_mixture_of_other_formulas": [{"formula": "SrIn2Ge2", "space_group": "P-3m1", "share_of_atoms": 0.625, "formation_energy_eV_per_atom": -0.412, "structure_is_by_analogy": true}, {"formula": "SrIn2", "space_group": "P6_3/mmc", "share_of_atoms": 0.375, "formation_energy_eV_per_atom": -0.621, "structure_is_from": "the Materials Project"}], "energy_above_that_mixture_meV_per_atom": 107}, "structure": {"cell": {"a": 4.888, "b": 4.824, "c": 9.774, "beta": 101.31}, "sites": [["Sr", "2e", 0.0786, 0.25, 0.2085], ["In", "2e", 0.5452, 0.25, 0.9319], ["In", "2e", 0.7365, 0.25, 0.502], ["Ge", "2e", 0.3055, 0.25, 0.6566]], "relaxed_in": "r²SCAN", "before_relaxation": {"source": "a calculated one from the Alexandria database", "space_group": "P2_1/m", "cell": {"a": 5.105, "b": 4.641, "c": 10.07, "beta": 102.12}, "sites": [["Sr", "2e", 0.0637, 0.25, 0.2127], ["In", "2e", 0.5658, 0.25, 0.9287], ["In", "2e", 0.7452, 0.25, 0.5118], ["Ge", "2e", 0.3167, 0.25, 0.6594]]}}, "notes_on_the_results": {"notes": ["DFT reaches this structure both by itself and after a learned potential has taken the relaxation's first steps. No distortion of lower symmetry was looked for, except any that an order of spins or orbitals brings, so the crystal may be unstable against one.", "No moments survive from a start with parallel spins.", "Its electrons could fill whole bands, but these overlap the next by at least 0.74 eV."]}, "run_times": {"relaxation_and_ground_state": ["The learned potential PET-MAD, first guess at the structure, which DFT may not use (8 atoms): 16 s on 4 vCPUs (AMD EPYC).", "r²SCAN single point, 4 runs (8 atoms): from 11 s (144 k-points, light settings) to 18 s (40 k-points, spin-polarised) on 4 vCPUs, summing to 61 s.", "r²SCAN single point (8 atoms, 384 k-points): 10 s on 16 vCPUs (AMD EPYC).", "r²SCAN relaxation, 2 runs (8 atoms): 21 s (180 k-points, 8 steps) and 22 s (384 k-points, 7 steps) on 16 vCPUs (AMD EPYC).", "r²SCAN relaxation (8 atoms, 72 k-points, 7 steps): 22 s on 4 vCPUs (AMD EPYC).", "r²SCAN single point with band energies (8 atoms, 196 k-points, bands at 306 k-points): 14 s on 16 vCPUs (AMD EPYC).", "r²SCAN single point with band energies, 2 runs (8 atoms, 196 k-points): 15 s (bands at 25 k-points) and 18 s (bands at 35 k-points) on 4 vCPUs (AMD EPYC).", "Together these used 27 vCPU-minutes."]}}